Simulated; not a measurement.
{"formula": "NaLiCoCl4", "space_group": "C2", "property": "refractive index and optical absorption", "method": {"name": "r²SCAN+U+rVV10 by independent particles, moved to HSE06's gap, without excitons, local fields, phonons or spin–orbit coupling", "program": "dft", "known_error": "We have no test on magnets, and in our tests on 54 other crystals with direct gaps over 1.2 eV, it missed the refractive index measured below the gap by 3% on average."}, "notes": ["Those differ slightly, which adds to the error of any difference between the runs, and can by itself fail a check.", "In a magnet one shift for all transitions is crude, and those within an ion's own shell, which colour many such crystals, are missing.", "The onsets share the error of HSE06's gap. In our tests on 44 magnetic insulators of 3d metals, HSE06 missed the measured gap, mostly an edge of absorption, by 0.7 eV on average, and was usually too wide.", "The remaining notes are on the crystal's structure and ground state.", "In our tests on five chlorides and bromides, the gap in r²SCAN with a U was up to 1.5 eV too narrow.", "r²SCAN+U+rVV10 can choose the wrong magnetic order, or give one to a crystal that really has none."], "structure": {"cell": {"a": 7.896, "b": 7.747, "c": 6.386, "beta": 127.84}, "sites": [["Na", "2a", 0, 0, 0], ["Li", "2a", 0, 0.4702, 0], ["Co", "2b", 0, 0.6838, 0.5], ["Cl", "4c", 0.2269, 0.5228, 0.4678], ["Cl", "4c", 0.2313, 0.7677, 0.9425]], "relaxed_in": "r²SCAN+U+rVV10 (U = 2.3 eV on Co)", "starting_structure": "a calculated one from the Alexandria database"}, "values": {"refractive_index_at_long_wavelengths": 1.69, "electronic_permittivity": 2.84, "refractive_index_at_589_nm": 1.71, "refractive_index_at_589_nm_by_polarisation": {"along b": 1.69, "at 10° from a": 1.72, "at 28° from c": 1.72}, "birefringence_at_long_wavelengths": 0.031, "birefringence_at_589_nm": 0.031, "abbe_number": 39, "onset_of_direct_absorption_at_1_per_μm_eV": 4.79, "onset_above_band_gap_eV": 0.25, "onset_of_direct_absorption_at_10_per_μm_eV": 5.01, "direct_absorption_at_589_nm_per_μm": 0, "efficiency_of_an_ideal_solar_cell_0.5_μm_thick_by_direct_absorption_percent": 0.0}, "ground_state": {"method": "r²SCAN+U+rVV10", "program": "dft", "energy_above_hull_meV_per_atom": 63, "magnetic_order": "antiferromagnetic"}, "notes_on_the_results": {"notes": ["Every transition is moved up by 1.07 eV, which makes the least direct gap 4.57 eV, as in HSE06. The band gap in HSE06 is 4.54 eV, and without phonons nothing is absorbed between the two.", "The transition across r²SCAN+U+rVV10's least direct gap is weak: its Kane energy 2|p|²/m is 0.03 eV, as a mean over polarisations. The first transition at that point whose mean Kane energy is 1 eV or more lies 1.90 eV higher.", "Some polarisation reaches 1 per μm at 4.63 eV, and at 4.91 eV all of them do, a spread of 0.28 eV. The first polarisation lies nearly perpendicular to the ab plane and the last along b, 90° apart. In between, the strongest absorption falls back to 0.85 per μm, at 4.76 eV.", "Up to 12 eV, the mean ε₂, smoothed by 0.1 eV, has peaks of 0.88 at 5.1 eV, 0.91 at 6.4 eV, 1.9 at 8.5 eV and 4.4 at 11.0 eV.", "The mean indices, the absorption, its onsets and the efficiency are from n and k averaged over the three principal polarisations, whose permittivities are the eigenvalues of the complex tensor. The electronic permittivity is the mean of those eigenvalues in the static limit, and so needn't be the mean index squared.", "The remaining notes are on the crystal's structure and ground state.", "The crystal's relaxation began in space group I-4 with 7 atoms in the primitive cell, and didn't keep that symmetry."]}, "run_times": {"this_property": ["HSE06 single point with band energies (14 atoms, 18 k-points, bands at 5 k-points, spin-polarised): 52 s on 16 vCPUs (Intel Xeon).", "PBEsol+U single point (14 atoms, 8 k-points, spin-polarised): 19 s on 4 vCPUs (Intel Xeon).", "PBEsol+U single point (14 atoms, 8 k-points, spin-polarised): 7 s on 16 vCPUs (Intel Xeon).", "PBEsol+U search for the lowest filling of the orbitals (14 atoms, 8 k-points, spin-polarised, light settings): 31 s on 4 vCPUs (Intel Xeon).", "HSE06 single point with band energies (14 atoms, 18 k-points, bands at 5 k-points, spin-polarised): 5.2 min on 16 vCPUs (Intel Xeon).", "r²SCAN+U+rVV10 single point with independent-particle optics, 2 runs (14 atoms, 128 k-points, spin-polarised): 43 s (1 k-point for the optics, 41 empty bands) and 10 min (69 empty bands, k·p interpolation between the k-points) on 16 vCPUs (Intel Xeon).", "Together these used 4.6 vCPU-hours."]}}